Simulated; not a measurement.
{"formula": "YSc5Ga3", "space_group": "P6_3/mcm", "property": "plasma frequency and Fermi velocity", "method": {"name": "r²SCAN", "program": "The DFT code and BoltzTraP2 26.3.1", "known_error": "In our tests on 28 metals, its plasma frequencies missed the measured ones by 13% in the median and were mostly too high, most of all in the magnets Fe and FeSn, at 1.7 and 2.6 times the measured."}, "notes": ["BoltzTraP2 interpolated the bands from 15609 irreducible k-points. The sums over the Fermi surface are at 300 K, without spin–orbit coupling. The plasma frequency is Drude's, unscreened. All electrons are taken to have one mean free path λ, which isn't calculated. Correlations that make electrons heavier are left out.", "These are the figures of the magnetic order that is given, and can change much with that order."], "caution": "The crystal's structure or ground state is in some doubt; see the notes after the results.", "values": {"plasma_frequency_eV": 2.48, "rms_fermi_velocity_1e5_m_per_s": 2.4, "resistivity_times_mean_free_path_1e-16_ohm_m2": 21.3, "lowest_plasma_frequency_eV": 2.21, "highest_plasma_frequency_eV": 2.96, "resistivity_times_mean_free_path_along_best_axis_1e-16_ohm_m2": 14.9, "resistivity_times_mean_free_path_along_worst_axis_1e-16_ohm_m2": 27.0, "spin_polarisation_of_current_percent": 38}, "structure": {"cell": {"a": 8.398, "c": 6.261}, "sites": [["Y", "2b", 0, 0, 0], ["Sc", "4d", "1/3", "2/3", 0], ["Sc", "6g", 0.3401, 0, 0.25], ["Ga", "6g", 0.6668, 0, 0.25]], "relaxed_in": "r²SCAN", "starting_structure": "a calculated one from the Alexandria database"}, "ground_state": {"method": "r²SCAN", "program": "dft", "energy_above_hull_meV_per_atom": 44, "magnetic_order": "ferromagnetic"}, "notes_on_the_results": {"notes": ["The plasma frequency is 2.21 eV in the ab plane and 2.96 along c, with a root mean square of 2.48.", "The resistivity times λ is 27.0 × 10⁻¹⁶ Ω m² in the ab plane and 14.9 along c, with a harmonic mean of 21.3.", "The mean plasma frequency is 2.07 eV for the majority spin and 1.38 eV for the minority spin, which add in squares. In these sums the two spins have 0.75 and 0.12 states per eV and atom, with root-mean-square velocities of 2.15 and 3.57 × 10⁵ m/s. With one relaxation time, the current's spin polarisation is 38%, in favour of the majority spin.", "The remaining notes are on the crystal's structure and ground state.", "DFT often gives a metal weak moments that the real one lacks, so this one's may not be real."]}, "run_times": {"this_property": ["r²SCAN single point with band energies, 50 runs (18 atoms, 288 k-points, spin-polarised): from 27 s (bands at 35 k-points) to 2.4 min (bands at 613 k-points) on 16 vCPUs (AMD EPYC), summing to 84 min.", "BoltzTraP2, band interpolation and Boltzmann transport, 6 runs (18 atoms): from 3 s (23 bands, 35 irreducible k-points) to 70 s (24 bands, 2,112 irreducible k-points) on 4 vCPUs (AMD EPYC), summing to 1.9 min.", "BoltzTraP2, band interpolation and Boltzmann transport, 2 runs (18 atoms, 24 bands): 4.8 min (5,520 irreducible k-points) and 32 min (15,609 irreducible k-points) on 32 vCPUs.", "Together these used 42 vCPU-hours."]}}